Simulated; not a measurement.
{"material": "amorphous SiO₂/largely crystalline HfO₂ with an oxide layer of 75% Al and 25% Ho", "family": "dipole layers between amorphous silica and largely crystalline hafnia", "design": {"dopant": "Al", "codopant": "Ho", "share": 25}, "added_cations_1e14_per_cm2": {"Al": 5.44, "Ho": 1.81}, "method": "Learned potentials made this structure. NEP89 quenched the two films, and PET-MAD relaxed them, and then, with every mass set to 25 u, melted the middle of the stack at 5000 K, held it at 3200 K for 4.5 ps, cooled it to 1400 K in 9 ps and then to 100 K, and relaxed it. r²SCAN in our DFT code at 500 eV (PAW, Γ point, dipole correction) then relaxed it for up to 12 steps, towards 0.12 eV/Å. Atoms tagged 0 stayed where the potentials put them, and those tagged 2 moved as one body. The undoped stacks' and crystalline oxides' values were calculated beforehand in our DFT code, with the same PAW files. A threshold shift is the vacuum step of a blank, which is the same stack with a layer of HfO₂, less this stack's. The learned potential is poor for open 4f shells, so it melted Y in place of Ho, and only the DFT relaxation tells the two apart. There Ho is trivalent, with its 4f electrons held in the core, so their levels are left out of the gap.", "check_against_measurements": "This method missed its check: for six elements, differences between mean shifts were 0.32 V off, where 0.25 was allowed and predicting no change gives 0.44. That supports a large change's direction, and not its size. The other quantities are unchecked. Measured with Al alone, in other stacks: +40 mV for each 10¹⁴/cm² (Suarez-Segovia et al., IEEE Electron Device Letters), and +0.12 V for 0.56 nm of its oxide (Zheng et al., IEEE Transactions on Electron Devices, 2022). No measured shift was compared for Ho.", "limits": "There is no silicon channel, gate metal or fixed charge, and the layer was put at the interface by hand. The potentials have no explicit long-range electrostatics. PET-MAD's energies favour large dipoles more than r²SCAN's do, so it probably exaggerates differences between layers. The slab's free faces can set its gap. The melt's height is fixed by an assumed volume for each oxide, which the added thickness mostly repeats.", "note": "This is one small glass. Its step scatters from glass to glass by 0.6 to 1.2 V, depending on the layer, so only the mean of many is a prediction. A state's shares are as our DFT code divides it among the atoms, and another division would give other shares.", "caution": "Some of these results are doubtful; see the notes after them.", "zero_of_the_shifts": "The blank only adds HfO₂ to HfO₂, which should shift nothing, yet its vacuum step lies 0.26 ± 0.05 V from that of the stack with no layer, for an unknown cause. So the zero of these shifts is unsure by about that much, and those from the blank were mostly more negative than the measured ones.", "threshold_shift_of_all_cells_V": {"mean": 0.084, "standard_error": 0.072, "cells": 127, "mean_from_the_stack_with_no_layer": 0.348}, "r2SCAN": {"vacuum_step_hafnia_less_silica_eV": -1.524, "slab_gap_eV": 4.429, "highest_filled_state_shares": {"O": 0.94, "Si": 0.0, "Hf": 0.03, "Ho": 0.01, "Al": 0.01}, "lowest_empty_state_shares": {"O": 0.42, "Si": 0.0, "Hf": 0.57, "Ho": 0.0, "Al": 0.0}, "threshold_shift_V": -0.172, "largest_force_left_eV_per_angstrom": 0.216, "dopants": {"Al": {"effective_coordination_number": 4.38, "oxygen_bond_angstrom": 1.827, "share_of_its_oxygens_on_Si": 0.55, "share_of_its_oxygens_on_Hf": 0.45}, "Ho": {"effective_coordination_number": 5.33, "oxygen_bond_angstrom": 2.279, "share_of_its_oxygens_on_Si": 0.64, "share_of_its_oxygens_on_Hf": 0.73}}, "Si_O_Si_bridges": 38, "oxygens_on_one_Si": 20, "O_O_bonds": 0}, "structure_from_the_learned_potentials": {"cell_angstrom": [10.5, 10.5, 29.0], "elements": "O O O O O Si Si O O O O O O O Si O O Si O O O Si Si Si Si O O Si O O O Si O Si O O O O O O O Si O O O Si O Si O O Si Si O O Si O Si O O Si Si O O O Si O Si O O Si O Si O O O O Hf Hf O Hf Hf O O O O O O O O Hf O O Hf Hf O Hf O Hf Hf O O O Hf O Hf Hf O Hf O Hf O O O O Hf O Hf Hf O Hf O Hf O Hf O O O O O O O O O O O O O O O Hf Hf Hf O O Ho O O O O Al Al O O Al Al Al O Ho O O O O Al O", "tags": "00010000110000011110000101110100111110010010011010111110110100111001111021121221221111122221212221111121122211212212122211121112221211222121211211111111111111111111", "positions_angstrom": [[8.595, 2.858, 5.412], [7.49, 2.323, 7.722], [4.572, 2.184, 8.006], [5.15, 7.157, 12.237], [8.938, 7.068, 8.663], [7.246, 3.088, 6.313], [4.482, 1.883, 6.417], [7.182, 4.684, 6.595], [6.866, 4.693, 13.763], [3.363, 0.792, 9.774], [0.291, 10.341, 8.076], [3.583, 8.041, 5.96], [9.866, 8.601, 6.37], [5.073, 6.066, 6.524], [10.054, 2.414, 6.014], [10.4, 4.126, 12.011], [2.202, 6.496, 14.068], [4.559, 1.865, 9.658], [4.057, 3.144, 10.494], [5.875, 2.416, 5.733], [7.478, 7.368, 6.562], [3.532, 6.531, 6.564], [8.811, 2.454, 8.644], [5.682, 8.332, 11.305], [6.568, 6.095, 7.099], [9.065, 3.69, 9.645], [2.0, 9.292, 10.52], [3.389, 5.346, 14.123], [2.935, 6.519, 8.085], [3.387, 5.472, 10.198], [10.207, 0.818, 5.676], [3.209, 9.513, 6.548], [3.779, 4.755, 12.671], [0.636, 9.132, 11.334], [0.235, 10.222, 12.436], [4.017, 0.623, 12.759], [8.978, 1.124, 9.569], [2.65, 5.409, 5.75], [6.499, 6.269, 8.72], [5.796, 1.299, 10.566], [4.184, 0.282, 6.172], [2.167, 3.931, 6.291], [0.802, 5.321, 9.746], [8.343, 9.506, 8.189], [10.048, 2.59, 7.624], [7.775, 6.661, 9.72], [6.728, 1.318, 13.614], [9.527, 10.202, 9.086], [8.681, 5.82, 10.803], [0.786, 3.398, 5.588], [4.348, 4.591, 11.146], [2.983, 0.398, 13.941], [9.914, 9.185, 10.277], [4.628, 8.991, 10.299], [1.491, 7.886, 13.689], [2.064, 4.099, 7.926], [3.293, 9.704, 9.693], [2.338, 9.323, 13.929], [1.741, 9.798, 5.952], [9.968, 4.725, 10.567], [8.673, 8.107, 7.394], [3.147, 9.31, 8.15], [0.926, 7.757, 12.174], [7.199, 7.189, 13.695], [7.639, 4.605, 15.147], [3.262, 2.797, 5.887], [2.335, 5.307, 8.996], [7.077, 7.819, 10.628], [6.25, 9.538, 12.351], [7.866, 1.005, 14.694], [9.256, 4.822, 15.009], [0.245, 10.005, 6.486], [3.91, 2.784, 23.522], [4.302, 3.425, 17.319], [8.224, 7.776, 17.464], [1.469, 2.783, 23.582], [8.973, 1.044, 19.505], [2.618, 4.532, 23.156], [9.118, 8.032, 21.568], [0.407, 3.54, 18.075], [0.03, 6.282, 22.058], [9.159, 9.787, 23.518], [5.029, 6.206, 20.015], [5.417, 0.742, 17.869], [2.104, 4.0, 19.049], [5.17, 9.747, 19.977], [1.6, 1.352, 14.005], [9.158, 2.787, 23.52], [6.717, 2.784, 23.575], [2.617, 1.032, 23.155], [6.398, 1.035, 21.757], [7.391, 0.712, 16.246], [7.864, 4.534, 23.149], [2.879, 2.457, 16.21], [1.469, 9.781, 23.581], [0.032, 2.784, 22.052], [9.121, 1.041, 21.564], [1.099, 10.216, 18.079], [4.01, 0.815, 19.351], [0.351, 8.098, 18.0], [2.715, 4.04, 14.843], [9.096, 4.454, 17.969], [2.617, 8.031, 23.158], [0.885, 10.187, 16.187], [3.974, 4.542, 19.284], [5.28, 6.285, 22.048], [6.394, 4.535, 21.758], [7.865, 8.033, 23.15], [3.677, 0.86, 15.348], [6.219, 2.719, 17.564], [3.87, 1.035, 21.57], [0.745, 5.534, 17.248], [6.718, 6.285, 23.573], [3.911, 9.787, 23.527], [9.194, 8.034, 19.343], [3.869, 8.038, 21.571], [4.192, 7.98, 19.438], [7.867, 1.035, 23.147], [1.146, 1.033, 21.766], [0.033, 9.782, 22.051], [0.009, 6.449, 19.919], [8.194, 4.364, 19.647], [4.798, 2.721, 19.847], [5.28, 2.784, 22.049], [7.84, 6.416, 19.542], [2.82, 9.505, 19.014], [9.972, 2.939, 19.962], [1.144, 4.535, 21.77], [1.471, 6.282, 23.588], [3.913, 6.285, 23.524], [10.323, 9.836, 19.891], [6.718, 9.785, 23.576], [6.213, 8.727, 15.424], [2.889, 6.568, 18.809], [9.115, 4.54, 21.565], [3.867, 4.538, 21.568], [9.159, 6.284, 23.529], [10.279, 1.308, 18.09], [1.146, 8.029, 21.769], [6.658, 9.618, 17.335], [5.279, 9.785, 22.052], [0.064, 10.394, 14.396], [7.916, 9.865, 18.907], [6.396, 8.035, 21.759], [0.321, 3.398, 14.012], [5.648, 7.817, 17.946], [6.349, 4.658, 18.423], [9.359, 1.682, 14.525], [5.925, 4.901, 11.193], [6.9, 6.442, 17.984], [1.179, 6.568, 18.582], [8.438, 9.94, 14.286], [0.173, 8.123, 14.643], [5.69, 0.801, 12.255], [7.084, 8.935, 13.821], [6.044, 6.96, 15.107], [4.599, 6.067, 14.909], [9.794, 6.724, 16.157], [7.115, 5.933, 16.139], [0.936, 2.89, 16.284], [7.182, 3.278, 15.945], [7.489, 2.41, 19.156], [6.447, 5.888, 12.543], [2.52, 1.339, 18.044]]}, "structure_after_r2SCAN": {"cell_angstrom": [10.5, 10.5, 29.0], "elements": "O O O O O Si Si O O O O O O O Si O O Si O O O Si Si Si Si O O Si O O O Si O Si O O O O O O O Si O O O Si O Si O O Si Si O O Si O Si O O Si Si O O O Si O Si O O Si O Si O O O O Hf Hf O Hf Hf O O O O O O O O Hf O O Hf Hf O Hf O Hf Hf O O O Hf O Hf Hf O Hf O Hf O O O O Hf O Hf Hf O Hf O Hf O Hf O O O O O O O O O O O O O O O Hf Hf Hf O O Ho O O O O Al Al O O Al Al Al O Ho O O O O Al O", "tags": "00010000110000011110000101110100111110010010011010111110110100111001111021121221221111122221212221111121122211212212122211121112221211222121211211111111111111111111", "positions_angstrom": [[8.595, 2.858, 5.412], [7.49, 2.323, 7.722], [4.572, 2.184, 8.006], [5.411, 7.279, 12.622], [8.938, 7.068, 8.663], [7.246, 3.088, 6.313], [4.482, 1.883, 6.417], [7.182, 4.684, 6.595], [6.758, 5.023, 13.57], [3.48, 0.762, 9.807], [0.291, 10.341, 8.076], [3.583, 8.041, 5.96], [9.866, 8.601, 6.37], [5.073, 6.066, 6.524], [10.054, 2.414, 6.014], [10.406, 4.15, 11.908], [2.184, 6.515, 13.901], [4.66, 1.853, 9.628], [4.293, 3.138, 10.525], [5.875, 2.416, 5.733], [7.478, 7.368, 6.562], [3.532, 6.531, 6.564], [8.811, 2.454, 8.644], [5.684, 8.352, 11.433], [6.568, 6.095, 7.099], [9.021, 3.756, 9.585], [1.97, 9.31, 10.422], [3.357, 5.347, 14.046], [2.935, 6.519, 8.085], [3.375, 5.393, 10.194], [10.207, 0.818, 5.676], [3.209, 9.513, 6.548], [3.867, 4.784, 12.616], [0.627, 9.139, 11.25], [0.27, 10.305, 12.278], [4.122, 0.591, 12.579], [9.008, 1.138, 9.578], [2.65, 5.409, 5.75], [6.499, 6.269, 8.72], [5.949, 1.244, 10.407], [4.184, 0.282, 6.172], [2.167, 3.931, 6.291], [0.769, 5.382, 9.681], [8.343, 9.506, 8.189], [10.048, 2.59, 7.624], [7.754, 6.654, 9.672], [6.827, 1.48, 13.376], [9.527, 10.202, 9.086], [8.606, 5.821, 10.837], [0.786, 3.398, 5.588], [4.466, 4.632, 11.124], [3.07, 0.377, 13.752], [9.864, 9.138, 10.242], [4.557, 8.838, 10.413], [1.501, 7.921, 13.559], [2.064, 4.099, 7.926], [3.322, 9.682, 9.698], [2.419, 9.316, 13.698], [1.741, 9.798, 5.952], [9.978, 4.737, 10.497], [8.673, 8.107, 7.394], [3.147, 9.31, 8.15], [0.881, 7.758, 12.059], [7.756, 7.278, 13.437], [7.578, 4.682, 14.914], [3.262, 2.797, 5.887], [2.335, 5.307, 8.996], [7.012, 7.661, 10.722], [6.409, 9.607, 12.227], [7.889, 1.156, 14.522], [9.186, 4.839, 14.717], [0.245, 10.005, 6.486], [3.688, 2.834, 23.149], [4.138, 3.387, 16.974], [8.044, 7.922, 17.089], [1.246, 2.833, 23.21], [8.76, 1.091, 19.131], [2.395, 4.582, 22.784], [8.896, 8.082, 21.195], [0.22, 3.608, 17.75], [-0.193, 6.332, 21.685], [8.936, 9.837, 23.146], [4.819, 6.247, 19.639], [5.269, 0.765, 17.549], [1.908, 4.116, 18.687], [4.982, 9.775, 19.633], [1.72, 1.395, 13.848], [8.936, 2.837, 23.148], [6.494, 2.834, 23.203], [2.394, 1.082, 22.783], [6.175, 1.085, 21.384], [7.287, 0.836, 16.022], [7.641, 4.584, 22.777], [2.723, 2.347, 15.936], [1.246, 9.831, 23.208], [-0.191, 2.834, 21.679], [8.898, 1.091, 21.192], [0.946, 10.255, 17.824], [3.871, 0.867, 19.015], [0.145, 8.186, 17.634], [2.573, 4.046, 14.649], [8.892, 4.474, 17.611], [2.395, 8.081, 22.785], [1.02, 10.304, 15.928], [3.8, 4.586, 18.872], [5.057, 6.335, 21.675], [6.171, 4.585, 21.386], [7.642, 8.083, 22.777], [3.758, 0.813, 15.159], [6.06, 2.7, 17.177], [3.648, 1.085, 21.198], [0.481, 5.614, 16.859], [6.495, 6.335, 23.201], [3.688, 9.837, 23.155], [8.986, 8.102, 18.972], [3.646, 8.088, 21.198], [3.991, 8.021, 19.064], [7.644, 1.085, 22.775], [0.923, 1.083, 21.394], [-0.19, 9.832, 21.679], [-0.189, 6.503, 19.533], [7.967, 4.434, 19.262], [4.618, 2.786, 19.502], [5.057, 2.834, 21.676], [7.631, 6.484, 19.114], [2.634, 9.576, 18.739], [9.778, 2.981, 19.597], [0.921, 4.585, 21.398], [1.248, 6.332, 23.216], [3.691, 6.335, 23.152], [10.115, 9.885, 19.552], [6.496, 9.835, 23.203], [6.221, 8.642, 15.038], [2.688, 6.653, 18.379], [8.892, 4.59, 21.193], [3.644, 4.588, 21.195], [8.936, 6.334, 23.157], [10.094, 1.321, 17.742], [0.923, 8.079, 21.396], [6.522, 9.597, 16.952], [5.057, 9.835, 21.68], [0.095, 10.511, 14.218], [7.713, 9.906, 18.59], [6.173, 8.085, 21.386], [0.336, 3.518, 13.913], [5.462, 7.89, 17.601], [6.143, 4.702, 18.018], [9.395, 1.802, 14.349], [5.981, 5.15, 11.06], [6.673, 6.496, 17.569], [0.972, 6.635, 18.176], [8.498, 10.077, 14.196], [0.19, 8.248, 14.483], [5.797, 0.838, 12.113], [7.304, 8.941, 13.656], [5.976, 6.851, 14.444], [4.515, 6.02, 14.924], [9.556, 6.837, 15.758], [7.094, 6.02, 15.815], [0.799, 2.885, 16.022], [7.071, 3.308, 15.565], [7.295, 2.47, 18.785], [7.044, 6.052, 12.166], [2.343, 1.406, 17.791]]}, "notes_on_the_results": {"known_limit": "Where our DFT code holds a lanthanide's 4f shell in the core, it uses pslibrary's PAW files with an added f projector. That projector was set by agreement with VASP, so a repeat in VASP isn't wholly independent. "}, "run_times": ["melt and quench of 2 cells with the learned potential PET-MAD, 64 runs (164 atoms): 3,241 to 6,886 s each on 4 vCPUs (AMD EPYC, Intel Xeon).", "r²SCAN relaxation in our DFT code, 128 runs (164 atoms): 120 to 968 s each on 16 vCPUs (AMD EPYC, Intel Xeon).", "HSE06 single point in our DFT code, 4 runs (164 atoms): 566 to 756 s each on 16 vCPUs (AMD EPYC, Intel Xeon)."]}